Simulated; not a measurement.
{"formula": "SiC", "space_group": "R3m", "property": "surface energy and band edges", "of": {"face": "(0 1 -1 2)", "terminations": ["Si, with C at 0.19 Å, Si at 0.38 Å, C at 0.57 Å and Si at 1.01 Å beneath it as cut", "C, with Si at 0.19 Å and C at 0.63 Å beneath it as cut"]}, "method": {"name": "r²SCAN on a slab, with HSE06 for the band edges that are marked so", "program": "dft", "known_error": "In our tests on ten faces, ionisation energies were on average 0.4 eV off in HSE06 and 0.8 in r²SCAN, and up to 1.1 and 1.7 too low (MgO), and seven faces' affinities 0.3 and 0.4 eV off on average, and up to 0.9 and 1.2; the surface energy is untested."}, "notes": ["The band edges given are the crystal's own.", "Broken Si–C bonds may be left dangling, and a face that rebonds can have a far lower energy and other band edges.", "The surface stress is rough: in our test on one face of a metal, it went from 0.8 to 1.9 N/m with the mesh and the thickness.", "The cut breaks 14.7 Si–C (1.88 to 1.89 Å) bonds per nm², for the two new faces together.", "The slab's two sides differ, so its energy and stress are their means, and any pair of numbers is in the order of the terminations.", "The slab is bare and stoichiometric. A learned potential (PET-OMat) chose its cut and starting positions, from which r²SCAN relaxed it, with its middle held. A reconstruction may have been missed.", "The remaining notes are on the crystal's structure and ground state.", "The gap in r²SCAN is typically 20 to 30% too narrow, by our tests."], "caution": "Some of these results are doubtful; see the notes after them.", "values": {"mean_surface_energy_J_per_m2": 3.56, "ionisation_energy_eV": [6.07, 6.13], "electron_affinity_eV": [3.86, 3.92], "ionisation_energy_hse06_eV": [6.46, 6.45], "electron_affinity_hse06_eV": [3.72, 3.72], "work_function_eV": [4.97, 5.03], "mean_tensile_surface_stress_averaged_over_directions_N_per_m": -0.6, "outer_atoms_move_out_from_slab_middle_A": [{"Si": -0.18}, {"C": -0.14}]}, "measured": ["Measured on SiC (6H, P63mc): electron affinity 3.8 eV.", "Measured on SiC (phase not stated): electron affinity 4 eV.", "Measured on SiC (4H, P63mc): electron affinity 3.2 eV.", "Measured on SiC (6H, P63mc): electron affinity 3.3 eV.", "Measured on SiC (4H, P63mc): electron affinity 3.1 eV.", "Measured on SiC (4H, P63mc): electron affinity 3.8 eV (approximate value).", "Measured on SiC (phase not stated): ionisation energy 6.5 eV (approximate value).", "Measured on SiC (cubic, F-43m): ionisation energy 7 eV (photoemission threshold).", "Measured on SiC (hexagonal, P63mc): mean surface energy 3 J/m².", "Measured on SiC (phase not stated): mean surface energy 2.8 J/m² (ceramic).", "Measured on SiC (phase not stated): work function 3.5 eV (effective Richardson value, thermionic emission).", "Measured on SiC (phase not stated): work function 3.5 eV (apparent (Richardson) work function, thermionic emission).", "Measured on SiC (hexagonal (listed as wurtzite), P63mc): work function 4.4 eV.", "Measured on SiC (hexagonal, P63mc): work function 4.4 eV (300 K).", "Measured on SiC (phase not stated): work function 3.5 eV (thermionic emission)."], "structure": {"cell": {"a": 3.079, "c": 52.864}, "sites": [["Si", "3a", 0, 0, 0], ["Si", "3a", 0, 0, 0.0953], ["Si", "3a", 0, 0, 0.2381], ["Si", "3a", 0, 0, 0.381], ["Si", "3a", 0, 0, 0.5238], ["Si", "3a", 0, 0, 0.6191], ["Si", "3a", 0, 0, 0.8095], ["C", "3a", 0, 0, 0.0357], ["C", "3a", 0, 0, 0.131], ["C", "3a", 0, 0, 0.2739], ["C", "3a", 0, 0, 0.4168], ["C", "3a", 0, 0, 0.5595], ["C", "3a", 0, 0, 0.6548], ["C", "3a", 0, 0, 0.8453]], "relaxed_in": "r²SCAN", "starting_structure": "a calculated one from the Materials Project", "slab": {"atoms": 168, "thickness_A": 15.9, "surface_cell": {"a": 6.16, "b": 17.71, "gamma": 90.0}}}, "ground_state": {"method": "r²SCAN", "program": "dft", "energy_above_hull_meV_per_atom": 0, "magnetic_order": "none"}, "notes_on_the_results": {"notes": ["Relaxing forms new C–C bonds of 1.39 Å, and doubles the face's cell.", "The slab has no gap, because its faces have states of their own or charge passes between them. Moments or a larger reconstruction could open a gap and lower the energy.", "HSE06 was run on a mesh that is coarse for a slab with no gap, so its band edges are less sure."]}, "run_times": {"this_property": ["The learned potential PET-OMat, first guess at the structure, which DFT may not use (14 atoms): 9 s on 4 vCPUs (AMD EPYC).", "The learned potential PET-OMat, screening and relaxations of candidate slabs, 4 runs (at most 128 atoms): from 31 s (1 face) to 7.1 min (13 faces) on 16 vCPUs, summing to 16 min.", "r²SCAN relaxation in a fixed cell, 8 runs (cell with vacuum): from 42 s (98 atoms, 4 k-points, 5 steps) to 10 min (168 atoms, 18 k-points, 8 steps) on 16 vCPUs (Intel Xeon), summing to 28 min.", "r²SCAN single point, 19 runs: from 13 s (28 atoms, 80 k-points) to 14 min (168 atoms, 36 k-points, cell with vacuum) on 16 vCPUs (Intel Xeon), summing to 51 min.", "r²SCAN single point, 5 runs: from 15 s (14 atoms, 98 k-points) to 45 s (14 atoms, 264 k-points) on 4 vCPUs (Intel Xeon), summing to 2.4 min.", "r²SCAN single point with band energies (154 atoms, 12 k-points, bands at 22 k-points, cell with vacuum): 4.0 min on 16 vCPUs (Intel Xeon).", "r²SCAN single point with band energies, 2 runs (14 atoms, bands at 1 k-point): 7 s (64 k-points) and 7 s (49 k-points) on 4 vCPUs (Intel Xeon).", "HSE06 single point with band energies (14 atoms, 64 k-points, bands at 1 k-point): 11 s on 16 vCPUs (Intel Xeon).", "HSE06 single point, 3 runs (cell with vacuum): from 3.9 min (98 atoms, 4 k-points) to 13 min (112 atoms, 8 k-points) on 16 vCPUs (Intel Xeon), summing to 22 min.", "Together these used 32 vCPU-hours.", "These runs were for 5 cuts of its faces together."]}}